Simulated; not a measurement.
{"formula": "Sc6CoSb2", "space_group": "P-62m", "property": "a calculation that gave no result", "of": {"calculation": "magnetocrystalline anisotropy", "settings": {"functional": "r2SCAN", "self-consistent": false}}, "method": {"name": "magnetocrystalline anisotropy, for the crystal as relaxed in r²SCAN", "program": "dft"}, "notes": ["The remaining notes are on the crystal's structure and ground state.", "r²SCAN puts the magnetic metals Cr, Fe and Co too low in energy beside many of their compounds, so one that has been made can seem unstable, most of all where that element is among its competing phases.", "r²SCAN can give a metal moments that are too large, or that the real one lacks, and can choose the wrong order."], "structure": {"cell": {"a": 7.665, "c": 3.878}, "sites": [["Sc", "3f", 0.3935, 0, 0], ["Sc", "3g", 0.765, 0, 0.5], ["Co", "1a", 0, 0, 0], ["Sb", "2d", "1/3", "2/3", 0.5]], "relaxed_in": "r²SCAN", "starting_structure": "a calculated one, made by putting other elements into a structure from the Materials Project or the Crystallography Open Database and relaxing it with the learned potential PET-OMat"}, "ground_state": {"method": "r²SCAN", "program": "dft", "energy_above_hull_meV_per_atom": 11, "magnetic_order": "ferromagnetic"}, "notes_on_the_results": {"notes": ["The anisotropy is not settled, since the spins' response to spin–orbit coupling could not be solved."]}, "run_times": {"this_calculation": ["r²SCAN single point with force-theorem magnetic anisotropy, stopped by an error (9 atoms, 250 k-points, spin-polarised): 55 s on 16 vCPUs (AMD EPYC)."]}}